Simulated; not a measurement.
{"formula": "Ba4YCuW2O12", "space_group": "P4/mmm", "property": "infrared spectrum", "method": {"name": "r²SCAN, from the harmonic vibrations at Γ and the Born charges", "program": "dft", "known_error": "In our tests of r²SCAN on 200 measured infrared and Raman lines of 41 crystals, half of the frequencies were within 1.6% and nine in ten within 7%, soft ones worst, but no intensity was compared with a measurement."}, "notes": ["Only a few kinds of bond are examined in naming a mode's motion, so it may also stretch others.", "The lines are at their harmonic, transverse frequencies, and a negative one is imaginary. Stability away from Γ wasn't calculated. Intensities are areas, averaged over directions and for a mole of the formula as it's written. A relative one has the largest as 100, and is null where symmetry forbids the line. Brackets give the direction of the field that is absorbed. Only the main shares of the kinetic energy are given.", "The values leave out spin–orbit coupling.", "The remaining notes are on the crystal's structure and ground state.", "r²SCAN binds monovalent Cu in oxides too weakly against divalent Cu and the metal, by about 0.1 eV for each Cu atom in our test against measurement. So it makes Cu₂O unstable against CuO and Cu, though the real one is stable.", "r²SCAN puts Cu's and Ag's filled d levels too high, so such a compound's gap is typically 0.8 to 1.5 eV too narrow, and can close."], "caution": "Some of these results are doubtful; see the notes after them.", "values": {"infrared_active_lines": 19, "strongest_line_cm-1": null}, "structure": {"cell": {"a": 5.876, "c": 8.365}, "sites": [["Ba", "4i", 0, 0.5, 0.2659], ["Y", "1a", 0, 0, 0], ["Cu", "1d", 0.5, 0.5, 0.5], ["W", "1b", 0, 0, 0.5], ["W", "1c", 0.5, 0.5, 0], ["O", "2g", 0, 0, 0.2661], ["O", "2h", 0.5, 0.5, 0.2272], ["O", "4j", 0.2666, 0.2666, 0], ["O", "4k", 0.2304, 0.2304, 0.5]], "relaxed_in": "r²SCAN", "starting_structure": "a calculated one from the Materials Project"}, "ground_state": {"method": "r²SCAN", "program": "dft", "energy_above_hull_meV_per_atom": 39, "magnetic_order": "none"}, "notes_on_the_results": {"notes": ["In r²SCAN the gap is only 0.14 eV, under the 0.3 eV that we ask of an infrared spectrum. So the spectrum's numbers are only as calculated, and the instability is unsure too. None but the number of lines counts as a value.", "By symmetry, the optical modes are 5A1g + 3B1g + 2B2g + 6Eg, seen in Raman spectra alone; 8A2u + 11Eu, seen in infrared spectra alone; and 2A2g + 2B1u + B2u, seen in neither.", "The Born charges, as means over directions and each element's atoms, are 2.81 for Ba, 5.01 for Y, 1.02 for Cu, 7.62 for W and −2.71 for O. A line's dipole needn't follow from the mean Born charges, since their principal values run from −4.92 to −1.78 for O.", "An imaginary frequency means that in r²SCAN the crystal would distort along that vibration. Moving the atoms along the vibration at 85i cm⁻¹ would lower the space group to P4mm."]}, "run_times": {"this_property": ["r²SCAN DFPT Γ-point phonons, permittivity and Born charges with their ground state (20 atoms, 150 k-points, further k-points of its own for the field's response): 1.9 min on 16 vCPUs (AMD EPYC)."]}}